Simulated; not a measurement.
{"formula": "HoNiSb", "space_group": "F-43m", "property": "phonon spectrum", "method": {"name": "harmonic phonons by finite displacements in r²SCAN", "program": "Our DFT code for the forces and phonopy 4.13 for the interpolation, with our own scripts for the force constants and sums", "known_error": "In our tests of r²SCAN on insulators without moments, the highest optical frequency at Γ, without any longitudinal shift, was typically 1.3% from the measured one (91 crystals) and the entropy at 298 K 1.2% (62), with nine in ten within about 6 and 4%, but one soft polar mode was 30% too low."}, "notes": ["The force constants are from frozen waves at 8 distinct wavevectors, on a superlattice that is at least 17 Å across.", "The LO–TO splitting is from Born charges and ε∞ found by perturbation theory in our DFT code with r²SCAN.", "The optical frequencies at Γ are without the shift of the longitudinal modes.", "The sums over the modes are given whether or not the crystal survives to each temperature, and leave out anharmonicity and thermal expansion.", "The sums also lack the part of the 4f electrons that are held in the core.", "An instability between the calculated wavevectors could be missed, as could a weak one to a uniform strain.", "The Debye temperature is that of a Debye spectrum with the same mean frequency, and can lie far from the usual one, which rests on the sound waves.", "The dispersion's lines are in the reciprocal axes of the conventional cell, and run from Γ up to the wave that doubles the primitive cell. A point with * is interpolated, which is least sure for the lowest branches, and can make a real mode imaginary. At ζ = 0 the longitudinal modes have their shift for that direction.", "Our tests of these vibrations against measurement had no crystal with a partly filled 4f shell in the core.", "The values leave out spin–orbit coupling.", "The remaining notes are on the crystal's structure and ground state.", "Ho is calculated as trivalent, with its 4f electrons held in the core, so their moment and levels are left out. Its PAW file is pslibrary's, regenerated with an added f projector that was set by agreement with VASP.", "The ground state's values with spin–orbit coupling are our DFT code's without it, plus the changes that VASP finds in r²SCAN, since our DFT code can't add it with our PAW files that hold 4f electrons in the core."], "caution": "The crystal's structure or ground state is in some doubt; see the notes after the results.", "values": {"has_imaginary_modes": false, "highest_frequency_cm-1": 192, "optical_frequencies_at_gamma_cm-1": [162, 162, 162, 177, 177, 177], "highest_longitudinal_frequency_at_gamma_cm-1": 191, "frequencies_at_zone_boundary_cm-1": {"X": [84, 86, 86, 146, 146, 176, 178, 178, 182], "L": [97, 97, 136, 136, 136, 158, 175, 176, 176]}, "dispersion_cm-1": {"(ζ, 0, 0)": {"ζ = 0": [0, 0, 0, 162, 162, 163, 177, 177, 191], "ζ = 1/4*": [31, 31, 62, 156, 161, 161, 178, 178, 192], "ζ = 1/2": [58, 58, 110, 138, 157, 157, 178, 178, 192], "ζ = 3/4*": [78, 78, 98, 150, 150, 158, 178, 178, 188], "ζ = 1": [84, 86, 86, 146, 146, 176, 178, 178, 182]}, "(ζ, ζ, 0)": {"ζ = 0": [0, 0, 0, 162, 162, 163, 177, 177, 191], "ζ = 1/4*": [44, 54, 80, 153, 154, 162, 176, 177, 192], "ζ = 1/2": [75, 97, 125, 136, 144, 162, 171, 175, 187], "ζ = 3/4*": [83, 97, 102, 139, 155, 167, 175, 176, 182], "ζ = 1": [84, 86, 86, 146, 146, 176, 178, 178, 182]}, "(ζ, ζ, ζ)": {"ζ = 0": [0, 0, 0, 162, 162, 163, 177, 177, 191], "ζ = 1/8*": [32, 32, 49, 160, 160, 161, 177, 177, 192], "ζ = 1/4": [61, 61, 93, 153, 153, 155, 176, 176, 191], "ζ = 3/8*": [86, 86, 126, 143, 143, 153, 176, 176, 184], "ζ = 1/2": [97, 97, 136, 136, 136, 158, 175, 176, 176]}}, "density_of_states": {"bin_width_cm-1": 10, "percent_of_modes": [0, 0, 0, 0, 1, 1, 2, 3, 9, 7, 3, 5, 2, 5, 10, 14, 5, 23, 9, 2]}, "mean_frequency_cm-1": 140, "mean_frequency_by_element_cm-1": {"Ho": 119, "Ni": 162, "Sb": 140}, "debye_temperature_of_the_mean_frequency_K": 269, "widest_gap_cm-1": 0, "zero_point_energy_meV_per_atom": 26.0, "vibrational_free_energy_meV_per_atom": {"50 K": 26, "100 K": 21, "200 K": 0, "298 K": -33, "600 K": -176, "1000 K": -427}, "vibrational_entropy_J_per_K_mol_atoms": {"50 K": 3.6, "100 K": 12.8, "200 K": 27.1, "298 K": 36.5, "600 K": 53.6, "1000 K": 66.2}, "isochoric_heat_capacity_J_per_K_mol_atoms": {"50 K": 8.3, "100 K": 17.8, "200 K": 22.8, "298 K": 24.0, "600 K": 24.7, "1000 K": 24.9}, "isochoric_specific_heat_at_298_K_J_per_g_K": 0.208, "mean_on_site_force_constant_N_per_m": {"Ho": 152, "Ni": 93, "Sb": 149}, "rms_displacement_along_one_axis_at_298_K_Å": {"Ho": 0.07, "Ni": 0.081, "Sb": 0.068}, "rms_displacement_along_one_axis_at_0_K_Å": {"Ho": 0.031, "Ni": 0.044, "Sb": 0.033}}, "structure": {"cell": {"a": 6.288}, "sites": [["Ho", "4a", 0, 0, 0], ["Ni", "4c", 0.25, 0.25, 0.25], ["Sb", "4b", 0.5, 0.5, 0.5]], "relaxed_in": "r²SCAN", "starting_structure": "a measured one from the Crystallography Open Database"}, "ground_state": {"method": "r²SCAN", "program": "our DFT code", "energy_above_hull_meV_per_atom": 0, "magnetic_order_without_4f_moments": "none"}, "notes_on_the_results": {"notes": ["The zone's boundary is listed only where a wave doubles the cell. The softest mode there has 65% of its kinetic energy on Ho and 35% on Sb, and moves the atoms mostly along the wavevector. Ho moves furthest.", "The spectrum has no gap wider than 6 cm⁻¹.", "The remaining notes are on the crystal's structure and ground state.", "Without spin–orbit coupling, a narrow gap in r²SCAN of a compound of Sb, Te, Hg or Tl can be too wide as well as too narrow."]}, "run_times": {"this_property": ["Our DFT code, r²SCAN single point, 3 runs (3 atoms, 1,024 k-points): 10 to 43 s each on 4 vCPUs (AMD EPYC), summing to 92 s.", "Our DFT code, r²SCAN single point, 21 runs: from 22 s (6 atoms, 512 k-points) to 61 s (12 atoms, 256 k-points) on 16 vCPUs (AMD EPYC), summing to 15 min.", "Our DFT code, r²SCAN DFPT permittivity and Born charges with their ground state (3 atoms, 7×7×7 k-mesh, 10×10×10 non-uniform k-mesh for the field's response in a reduced basis): 78 s on 4 vCPUs (AMD EPYC).", "phonopy, phonon spectrum and thermal properties from given force constants (3 atoms): 1 s on 4 vCPUs (Intel Xeon).", "phonopy, phonon density of states from given force constants (3 atoms): 1 s on 4 vCPUs (Intel Xeon).", "phonopy, phonon dispersion from given force constants (3 atoms): 1 s on 4 vCPUs (Intel Xeon).", "Together these used 4.2 vCPU-hours."]}}